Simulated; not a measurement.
{"formula": "Sc3Ni2Si3", "space_group": "Cmcm", "property": "pair of antisites", "of": {"defect": "Ni and Si on each other's sites", "charge": 0}, "method": {"name": "r²SCAN supercell, relaxed in a fixed cell", "program": "dft", "known_error": "It wasn't checked against measurement; in our tests larger cells changed it by up to 0.52 eV, and may change it by more where the two atoms aren't neighbours or leave their sites."}, "notes": ["Two nearby atoms of unlike elements, from among Ni, Sc and Si, were exchanged in a supercell of 80 atoms that repeats every 9.6 Å, and all atoms were relaxed in the fixed cell.", "An element's sites are numbered in the order in which the structure lists them."], "values": {"energy_to_exchange_two_nearby_atoms_eV": 1.62}, "structure": {"cell": {"a": 3.967, "b": 9.63, "c": 13.076}, "sites": [["Sc", "4c", 0, 0.1379, 0.25], ["Sc", "8f", 0, 0.4159, 0.111], ["Ni", "8f", 0, 0.2926, 0.5963], ["Si", "4c", 0, 0.8387, 0.25], ["Si", "8f", 0, 0.1175, 0.0389]], "relaxed_in": "r²SCAN", "starting_structure": "a measured one from the Crystallography Open Database"}, "ground_state": {"method": "r²SCAN", "program": "dft", "energy_above_hull_meV_per_atom": 0, "magnetic_order": "none"}, "notes_on_the_results": {"notes": ["The cheapest pair that stays exchanged is Ni–Si2 (2.29 Å), whose exchange takes 1.62 eV.", "The mean distance to the atoms that were nearest to each site goes from 2.35 to 2.42 Å with Si on Ni's site (3 Si and 1 Ni, which end at 2.24 to 2.61 Å) and from 2.38 to 2.42 Å with Ni on Si2's site (2 Si and 2 Ni, which end at 2.24 to 2.67 Å).", "A learned potential (PET-OMat) gave DFT its first guesses, and found no other low minimum by pushing the atoms around this pair, leaving aside any in which it goes back. Also relaxed: Ni–Si2 (2.44 Å), 0.64 eV higher; Ni–Si1 (2.37 Å), 0.68 eV higher. That comparison is only on the relaxation's coarser k-points. Ni–Sc2 (2.83 Å) and Sc1–Si1 (2.77 Å) don't count, since on relaxing one of the two atoms goes back to its own site. Further pairs were relaxed only with that potential, which puts Sc2–Si2 (2.81 Å), Ni–Sc1 (2.90 Å), Sc1–Si2 (2.77 Å) and 6 more higher, though it can misrank them."]}, "run_times": {"this_property": ["The learned potential PET-OMat, relaxations of a supercell with an antisite pair (80 atoms, 14 defect positions): 51 s on 16 vCPUs (Intel Xeon).", "r²SCAN relaxation in a fixed cell, 7 runs (80 atoms, 18 k-points): from 72 s (5 steps) to 5.3 min (16 steps) on 16 vCPUs (AMD EPYC), summing to 18 min.", "r²SCAN single point, 12 runs: from 17 s (16 atoms, 720 k-points) to 5.5 min (80 atoms, 144 k-points) on 16 vCPUs (AMD EPYC), summing to 35 min.", "r²SCAN single point (16 atoms, 90 k-points): 19 s on 4 vCPUs (AMD EPYC).", "Together these used 14 vCPU-hours.", "Its runs, timed or not, include those on the perfect crystal."]}}